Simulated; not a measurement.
{"formula": "LiBaCuF6", "space_group": "P312", "property": "effective masses", "method": {"name": "r²SCAN without spin–orbit coupling or phonons, as the bare bands' conductivity masses, averaged over each edge's carriers at 300 K", "program": "The DFT code and BoltzTraP2 26.3.1"}, "notes": ["A carrier's mass is the harmonic mean over directions.", "The distance to the next band is the least at one k-point, among the states within 0.1 eV of the edge.", "The masses are averaged over magnetic domains.", "The moments are held in their order, which a real crystal may have lost at 300 K. Another order, even of nearly the same energy, can halve or double a heavy mass.", "The remaining notes are on the crystal's structure and ground state.", "r²SCAN can choose the wrong magnetic order, or give one to a crystal that really has none."], "caution": "Some of these results are doubtful; see the notes after them.", "structure": {"cell": {"a": 5.191, "c": 5.552}, "sites": [["Li", "1a", 0, 0, 0], ["Ba", "1d", "1/3", "2/3", 0.5], ["Cu", "1e", "2/3", "1/3", 0], ["F", "6l", 0.3519, 0.0559, 0.1965]], "relaxed_in": "r²SCAN", "starting_structure": "a calculated one from the Alexandria database"}, "values": {"electron_mass_mₑ": 31, "electron_masses_by_direction_mₑ": {"in the ab plane": 31, "along c": 32}, "electron_density_of_states_mass_mₑ": 26, "effective_density_of_conduction_states_at_300_K_per_cm3": 3.3e+21, "distance_to_the_next_conduction_band_of_its_spin_eV": 0.0, "hole_mass_mₑ": 12, "hole_masses_by_direction_mₑ": {"in the ab plane": 12, "along c": 12}, "hole_density_of_states_mass_mₑ": 12, "effective_density_of_valence_states_at_300_K_per_cm3": 1.1e+21, "distance_to_the_next_valence_band_of_its_spin_eV": 0.0}, "ground_state": {"method": "r²SCAN", "program": "dft", "energy_above_hull_meV_per_atom": 21, "magnetic_order": "antiferromagnetic"}, "notes_on_the_results": {"notes": ["The gap of these bands, 2.18 eV, is well under HSE06's, 4.15, but HSE06 can overstate the gaps of such compounds, so either may be the nearer.", "The magnetic cell is twice as large as the crystal's primitive cell. That folds the bands, so the next band can be the same one, brought from another wavevector.", "The remaining notes are on the crystal's structure and ground state.", "Without a U, the gap in r²SCAN of a compound with moments on an open d shell can be several times too narrow."], "on_the_method": {"known_error": "We have no test on magnets or on bands as narrow as its electrons' and holes', whose masses depend strongly on the functional, and whose real carriers often hop as small polarons."}}, "run_times": {"this_property": ["r²SCAN single point with band energies, 6 runs (18 atoms, 224 k-points, spin-polarised): from 42 s (bands at 2 k-points) to 1.9 min (bands at 320 k-points) on 16 vCPUs (AMD EPYC), summing to 7.1 min.", "BoltzTraP2, band interpolation and Boltzmann transport (18 atoms, 8 bands, 355 irreducible k-points): 7 s on 4 vCPUs (AMD EPYC).", "Together these used 1.9 vCPU-hours."]}}